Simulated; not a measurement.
{"formula": "FePd6Au", "space_group": "P4/mmm", "property": "relaxed structure and formation energy", "method": {"name": "r²SCAN", "program": "dft", "known_error": "On magnetic metals in our tests, it missed measured formation enthalpies by 0.08 eV per atom and volumes by 2% on average. Its competing phases and elements may have used one too. Put on one zero, their energies agreed within 0.13 meV per atom in nine of ten, but about one magnetic run in fifty ended in another state."}, "notes": ["A learned potential took the relaxation's first steps, and DFT finished it. No distortion of lower symmetry was looked for, except any that an order of spins or orbitals brings, so the crystal may be unstable against one.", "The values with spin–orbit coupling rest on a further run, with no atom moved and the spins started along c. All the others leave it out.", "The hull is built from a list of measured and predicted phases of these elements, in the same method. Most of those were relaxed by a learned potential and then loosely by DFT, which in a few left the potential's cell as it was.", "In our tests the cohesive energies of 22 transition metals missed by 0.4 eV per atom on average, and a compound carries its elements' errors in proportion.", "The states at the Fermi level are averaged over about 0.1 eV.", "A label such as Pd1 counts that element's sites, in the structure's order.", "The formation energy is relative to ferromagnetic bcc Fe, fcc Pd (ferromagnetic in r²SCAN, unlike the real metal; the moments lower that metal by about 10 meV per Pd atom) and fcc Au.", "Our list of phases has no other structure of this formula, so none was compared.", "r²SCAN puts the magnetic metals Cr, Fe and Co too low in energy beside many of their compounds, so one that has been made can seem unstable, most of all where that element is among its competing phases. In our tests, the formation energies of CoSb, Co₂P, Zr₂Co, HfCo₂, FeGe, FeSi and Cr₃Si lay about 0.1 to 0.2 eV per atom above measured ones, but those of Pt's alloys with Cr or Fe (CrPt₃, FePt, FePt₃ and Fe₃Pt) lay about as far below.", "r²SCAN can give a metal moments that are too large, or that the real one lacks, and can choose the wrong order."], "structure": {"cell": {"a": 3.916, "c": 7.805}, "sites": [["Fe", "1a", 0, 0, 0], ["Pd", "1c", 0.5, 0.5, 0], ["Pd", "1d", 0.5, 0.5, 0.5], ["Pd", "4i", 0, 0.5, 0.2374], ["Au", "1b", 0, 0, 0.5]], "relaxed_in": "r²SCAN", "before_relaxation": {"source": "a calculated one from the Alexandria database", "space_group": "P4/mmm", "cell": {"a": 3.952, "c": 7.867}, "sites": [["Fe", "1a", 0, 0, 0], ["Pd", "1c", 0.5, 0.5, 0], ["Pd", "1d", 0.5, 0.5, 0.5], ["Pd", "4i", 0, 0.5, 0.2379], ["Au", "1b", 0, 0, 0.5]]}}, "values": {"formation_energy_eV_per_atom": -0.125, "energy_above_hull_meV_per_atom": 4, "cohesive_energy_eV_per_atom": 4.21, "band_gap_eV": 0.0, "states_at_fermi_level_per_eV_per_atom": 0.77, "unenhanced_sommerfeld_coefficient_mJ_per_K2_per_mol_of_atoms": 1.81, "density_g_per_cm3": 12.36, "volume_Å3_per_atom": 14.96, "magnetic_order": "ferromagnetic", "kind_of_order_is_decided_in_this_method": true, "net_moment_μB_per_formula_unit": 5.29, "formation_energy_with_spin_orbit_eV_per_atom": -0.126, "band_gap_with_spin_orbit_eV": 0.0, "states_at_fermi_level_with_spin_orbit_per_eV_per_atom": 0.78, "dimensions_of_bonding": 3, "is_polar": false, "nearest_neighbours_Å": {"Fe–Pd": 2.7, "Pd–Pd": 2.7, "Pd–Au": 2.77}, "neighbours": {"Fe": "12 Pd (8 at 2.70 and 4 at 2.77 Å) [cuboctahedron]", "Pd1": "8 Pd at 2.70 Å and 4 Fe at 2.77 Å [cuboctahedron]", "Pd2": "4 Au at 2.77 Å and 8 Pd at 2.83 Å [cuboctahedron]", "Pd3": "2 Fe at 2.70 Å, 8 Pd (2 at 2.70, 4 at 2.77 and 2 at 2.83 Å) and 2 Au at 2.83 Å [cuboctahedron]", "Au": "12 Pd (4 at 2.77 and 8 at 2.83 Å) [cuboctahedron]"}, "shortest_distances_of_other_pairs_Å": {"Fe–Au": 3.9, "Fe–Fe": 3.92, "Au–Au": 3.92}, "lowest_mixture_of_other_formulas": [{"formula": "FePd5", "space_group": "Cmmm", "share_of_atoms": 0.75, "formation_energy_eV_per_atom": -0.135, "structure_is_from": "Alexandria"}, {"formula": "PdAu", "space_group": "I4_1/amd", "share_of_atoms": 0.25, "formation_energy_eV_per_atom": -0.111, "structure_is_from": "our own calculations"}], "energy_above_that_mixture_meV_per_atom": 4}, "notes_on_the_results": {"notes": ["The relaxed crystal is itself among the listed phases, one from Alexandria."]}, "run_times": {"relaxation_and_ground_state": ["The learned potential PET-OMat, first guess at the structure, which DFT may not use (8 atoms): 8 s on 4 vCPUs (AMD EPYC).", "r²SCAN single point, 15 runs: from 6 s (8 atoms, 64 k-points, spin-polarised) to 2.8 min (32 atoms, 196 k-points, spin-polarised) on 4 vCPUs, summing to 11 min.", "r²SCAN single point (16 atoms, 250 k-points, spin-polarised, light settings): 26 s on 16 vCPUs (Intel Xeon).", "r²SCAN relaxation, 3 runs (spin-polarised): from 14 s (8 atoms, 294 k-points, 5 steps) to 65 s (16 atoms, 196 k-points, 4 steps) on 4 vCPUs, summing to 2.4 min.", "r²SCAN relaxation (32 atoms, 98 k-points, spin-polarised, 5 steps): 5 s on one H100 GPU.", "r²SCAN single point (8 atoms, 384 k-points, spin-polarised, light settings): 23 s on 4 vCPUs (AMD EPYC 9R45).", "r²SCAN single point (32 atoms, 196 k-points, spin-polarised): 99 s on one H100 GPU.", "r²SCAN single point (32 atoms, 196 k-points, spin-polarised): 4.0 min on 32 vCPUs (AMD EPYC).", "r²SCAN single point, 2 runs (16 atoms, 392 k-points, spin-polarised): 84 s to 2.0 min each on 16 vCPUs (AMD EPYC).", "r²SCAN relaxation, 2 runs (spin-polarised): 3.2 min (16 atoms, 196 k-points, 6 steps) and 14 min (32 atoms, 98 k-points, 5 steps) on 16 vCPUs (AMD EPYC).", "r²SCAN single point with band energies (8 atoms, 784 k-points, bands at 186 k-points, spin-polarised): 91 s on 4 vCPUs (Intel Xeon Platinum 8259CL).", "r²SCAN single point with density of states (8 atoms, 144 k-points, 1,152-point k-mesh for the density of states, spin-polarised): 28 s on 4 vCPUs (Intel Xeon 6975P-C).", "r²SCAN+SOC single point with density of states (8 atoms, 144 k-points, 1,152-point k-mesh for the density of states): 9.4 min on 4 vCPUs (Intel Xeon Platinum 8375C).", "Together these used 9.3 vCPU-hours and 1.7 min of an H100."]}}